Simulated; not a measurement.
{"formula": "CrHfNbO6", "space_group": "P4_2nm", "property": "phonon spectrum", "method": {"name": "harmonic phonons by finite displacements in r²SCAN+U", "program": "The DFT code for the forces and phonopy 4.13 for the interpolation, with our own scripts for the force constants and sums", "known_error": "In our tests of r²SCAN on magnetic insulators, mostly with a U, the highest optical frequency at Γ, without any longitudinal shift, was typically 1% from the measured one and at worst 35% (17 crystals), and the entropy, which lacks the spins' part, up to 22% too low (4)."}, "notes": ["The force constants are from frozen waves at 8 distinct wavevectors, on a superlattice that is at least 9 Å across.", "Its magnetic state has less symmetry than its space group, as has any distortion that comes with it, which can split modes, and where it makes two kinds of one named point, the softer is listed.", "The LO–TO splitting is from Born charges and ε∞ found by perturbation theory with PBEsol+U, on the crystal as relaxed in PBEsol+U, with a U of 2.8 eV on Cr, so the longitudinal modes and the highest frequency are less sure than the rest.", "On a superlattice under 10 Å across the displacements may be off by 5% or more, since it has few of the long waves on which they rest.", "The sums over the modes are given whether or not the crystal survives to each temperature, and leave out anharmonicity, thermal expansion and the spins' part.", "An instability between the calculated wavevectors could be missed, as could a weak one to a uniform strain.", "The Debye temperature is that of a Debye spectrum with the same mean frequency, and can lie far from the usual one, which rests on the sound waves.", "The dispersion's lines are in the reciprocal axes of the conventional cell, and run from Γ up to the wave that doubles the primitive cell. A point with * is interpolated, which is least sure for the lowest branches, and can make a real mode imaginary. At ζ = 0 the longitudinal modes have their shift for that direction. On a superlattice under 10 Å across, a low mode with * can be off by half or more, as one was in our test of HfVGe. The moments make some equivalent directions unlike. Each line is only one of those, and its indices don't say which.", "The values leave out spin–orbit coupling.", "The remaining notes are on the crystal's structure and ground state.", "In our tests on oxides, the gap in r²SCAN with a U missed measured ones by 0.5 eV on average, and was about as often too wide as too narrow.", "r²SCAN+U can choose the wrong magnetic order, or give one to a crystal that really has none."], "structure": {"cell": {"a": 4.714, "c": 9.263}, "sites": [["Cr", "2a", 0, 0, 0], ["Hf", "2a", 0, 0, 0.3306], ["Nb", "2a", 0, 0, 0.6657], ["O", "4c", 0.1889, 0.1889, 0.8331], ["O", "4c", 0.1985, 0.1985, 0.5079], ["O", "4c", 0.1997, 0.1997, 0.1618]], "relaxed_in": "r²SCAN+U (U = 1 eV on Cr)", "starting_structure": "a calculated one from the Alexandria database"}, "values": {"has_imaginary_modes": false, "highest_frequency_cm-1": 818, "optical_frequencies_at_gamma_cm-1": [53, 53, 132, 135, 150, 150, 178, 178, 207, 236, 240, 249, 249, 261, 266, 266, 298, 298, 313, 321, 322, 322, 330, 330, 339, 379, 380, 404, 405, 415, 429, 438, 438, 472, 472, 488, 488, 520, 524, 524, 526, 544, 545, 578, 605, 632, 657, 687, 726, 788, 818], "frequencies_at_zone_boundary_cm-1": {"M": [41, 41, 78, 78, 102, 102, 154, 154, 166, 166, 218, 218, 255, 255, 257, 257, 266, 266, 279, 279, 285, 285, 319, 319, 340, 340, 345, 345, 372, 372, 384, 384, 427, 427, 455, 455, 485, 485, 488, 488, 500, 500, 505, 505, 531, 531, 552, 552, 687, 687, 751, 751, 792, 792], "Z": [49, 49, 62, 62, 124, 124, 133, 133, 160, 160, 185, 185, 220, 220, 248, 248, 267, 267, 295, 295, 296, 296, 322, 322, 330, 330, 358, 358, 403, 403, 409, 409, 442, 442, 466, 466, 466, 466, 488, 488, 526, 526, 543, 543, 559, 559, 620, 620, 660, 660, 729, 729, 805, 805], "A": [50, 50, 82, 82, 126, 126, 140, 145, 204, 205, 221, 221, 224, 232, 242, 242, 256, 258, 261, 261, 270, 286, 312, 325, 356, 356, 357, 359, 379, 379, 401, 425, 426, 426, 445, 470, 471, 471, 473, 473, 498, 498, 503, 522, 528, 528, 553, 553, 677, 694, 752, 760, 787, 789], "X": [80, 80, 108, 108, 131, 131, 162, 162, 175, 175, 184, 184, 234, 234, 239, 239, 259, 259, 295, 295, 304, 304, 317, 317, 335, 335, 353, 353, 383, 383, 396, 396, 434, 434, 444, 444, 476, 476, 508, 508, 523, 523, 550, 550, 585, 585, 589, 589, 669, 669, 733, 733, 795, 795], "R": [89, 89, 103, 103, 136, 136, 162, 162, 167, 167, 211, 211, 221, 221, 237, 237, 257, 257, 281, 281, 302, 302, 307, 307, 324, 324, 363, 363, 384, 384, 415, 415, 438, 438, 453, 453, 478, 478, 488, 488, 527, 527, 551, 551, 583, 583, 591, 591, 664, 664, 747, 747, 784, 784]}, "dispersion_cm-1": {"(ζ, 0, 0)": {"ζ = 0": [0, 0, 0, 53, 53, 132, 135, 150, 151, 178, 188, 207, 236, 240, 249, 261, 265, 266, 273, 298, 310, 313, 321, 322, 329, 330, 339, 376, 379, 380, 404, 408, 415, 429, 438, 439, 472, 484, 488, 505, 520, 524, 526, 539, 545, 578, 605, 632, 657, 687, 726, 748, 788, 818], "ζ = 1/4*": [60, 68, 76, 93, 108, 123, 151, 155, 157, 170, 175, 210, 221, 229, 248, 257, 268, 275, 281, 295, 298, 318, 319, 325, 328, 335, 336, 362, 373, 388, 402, 415, 421, 423, 441, 445, 476, 479, 499, 516, 517, 521, 521, 542, 556, 586, 601, 618, 675, 679, 709, 757, 781, 813], "ζ = 1/2": [80, 80, 108, 108, 131, 131, 162, 162, 175, 175, 184, 184, 234, 234, 239, 239, 259, 259, 295, 295, 304, 304, 317, 317, 335, 335, 353, 353, 383, 383, 396, 396, 434, 434, 444, 444, 476, 476, 508, 508, 523, 523, 550, 550, 585, 585, 589, 589, 669, 669, 733, 733, 795, 795]}, "(ζ, ζ, 0)": {"ζ = 0": [0, 0, 0, 53, 53, 132, 135, 150, 151, 178, 188, 207, 236, 240, 249, 261, 265, 266, 273, 298, 310, 313, 321, 322, 329, 330, 339, 376, 379, 380, 404, 408, 415, 429, 438, 439, 472, 484, 488, 505, 520, 524, 526, 539, 545, 578, 605, 632, 657, 687, 726, 748, 788, 818], "ζ = 1/4*": [54, 72, 74, 95, 109, 131, 147, 160, 174, 176, 192, 200, 220, 235, 243, 258, 270, 273, 280, 296, 300, 300, 317, 321, 325, 333, 344, 374, 374, 381, 390, 410, 421, 426, 439, 449, 476, 481, 498, 500, 505, 517, 531, 537, 552, 572, 585, 590, 668, 688, 722, 765, 788, 806], "ζ = 1/2": [41, 41, 78, 78, 102, 102, 154, 154, 166, 166, 218, 218, 255, 255, 257, 257, 266, 266, 279, 279, 285, 285, 319, 319, 340, 340, 345, 345, 372, 372, 384, 384, 427, 427, 455, 455, 485, 485, 488, 488, 500, 500, 505, 505, 531, 531, 552, 552, 687, 687, 751, 751, 792, 792]}, "(0, 0, ζ)": {"ζ = 0": [0, 0, 0, 53, 53, 132, 135, 150, 150, 178, 178, 207, 240, 249, 249, 261, 261, 266, 266, 298, 298, 321, 322, 322, 330, 330, 339, 361, 380, 404, 405, 415, 429, 438, 438, 472, 472, 488, 488, 517, 524, 524, 526, 544, 545, 578, 605, 630, 657, 657, 716, 726, 789, 818], "ζ = 1/4*": [34, 34, 56, 56, 72, 137, 137, 142, 143, 182, 182, 186, 234, 246, 250, 250, 262, 265, 265, 297, 297, 321, 321, 324, 330, 330, 340, 362, 390, 407, 407, 412, 440, 440, 440, 469, 469, 488, 488, 495, 525, 525, 544, 544, 544, 571, 610, 627, 658, 658, 721, 729, 794, 814], "ζ = 1/2": [49, 49, 62, 62, 124, 124, 133, 133, 160, 160, 185, 185, 220, 220, 248, 248, 267, 267, 295, 295, 296, 296, 322, 322, 330, 330, 358, 358, 403, 403, 409, 409, 442, 442, 466, 466, 466, 466, 488, 488, 526, 526, 543, 543, 559, 559, 620, 620, 660, 660, 729, 729, 805, 805]}}, "density_of_states": {"bin_width_cm-1": 50, "percent_of_modes": [0, 6, 6, 8, 7, 12, 9, 8, 9, 8, 9, 5, 1, 4, 2, 4, 1]}, "mean_frequency_cm-1": 377, "mean_frequency_by_element_cm-1": {"Cr": 303, "Hf": 147, "Nb": 241, "O": 451}, "debye_temperature_of_the_mean_frequency_K": 724, "widest_gap_cm-1": 25, "branch_groups": [{"branches": 48, "range_cm-1": [0, 632], "kinetic_energy_percent": {"O": 63, "Hf": 12, "Cr": 12, "Nb": 12}}, {"branches": 2, "range_cm-1": [657, 694], "kinetic_energy_percent": {"O": 96}}, {"branches": 2, "range_cm-1": [708, 767], "kinetic_energy_percent": {"O": 92}}, {"branches": 2, "range_cm-1": [781, 818], "kinetic_energy_percent": {"O": 98}}], "zero_point_energy_meV_per_atom": 70.2, "vibrational_free_energy_meV_per_atom": {"50 K": 70, "100 K": 69, "200 K": 61, "298 K": 46, "600 K": -34, "1000 K": -196}, "vibrational_entropy_J_per_K_mol_atoms": {"50 K": 1.0, "100 K": 3.9, "200 K": 11.1, "298 K": 17.7, "600 K": 32.5, "1000 K": 44.6}, "isochoric_heat_capacity_J_per_K_mol_atoms": {"50 K": 2.2, "100 K": 6.7, "200 K": 14.4, "298 K": 18.6, "600 K": 23.0, "1000 K": 24.2}, "isochoric_specific_heat_at_298_K_J_per_g_K": 0.4, "mean_on_site_force_constant_N_per_m": {"Cr": 321, "Hf": 335, "Nb": 416, "O": 220}, "rms_displacement_along_one_axis_at_298_K_Å": {"Cr": 0.056, "Hf": 0.066, "Nb": 0.062, "O": 0.073}, "rms_displacement_along_one_axis_at_0_K_Å": {"Cr": 0.036, "Hf": 0.03, "Nb": 0.032, "O": 0.053}, "rms_displacement_by_axis_at_298_K_Å": {"Cr": {"c": 0.052, "perpendicular to c": 0.057}, "Hf": {"c": 0.056, "perpendicular to c": 0.07}, "Nb": {"c": 0.055, "perpendicular to c": 0.066}, "O": {"c": 0.067, "perpendicular to c": 0.075}}}, "ground_state": {"method": "r²SCAN+U", "program": "dft", "energy_above_hull_meV_per_atom": 31, "magnetic_order": "antiferromagnetic"}, "notes_on_the_results": {"notes": ["The optical frequencies at Γ are without the shift of the longitudinal modes, which takes none above the highest.", "The zone's boundary is listed only where a wave doubles the cell. The softest mode there has 69% of its kinetic energy on Hf and 25% on Nb, and moves the atoms mostly perpendicular to c. Hf moves furthest.", "The forces are those of its calculated antiferromagnetic order at 0 K."]}, "run_times": {"this_property": ["r²SCAN+U single point, 245 runs (spin-polarised): from 31 s (36 atoms, 64 k-points) to 3.1 min (72 atoms, 32 k-points) on 16 vCPUs (AMD EPYC), summing to 5.3 h.", "PBEsol+U single point (36 atoms, 24 k-points, spin-polarised): 37 s on 4 vCPUs (AMD EPYC).", "PBEsol+U single point (36 atoms, 90 k-points, spin-polarised): 37 s on 16 vCPUs (AMD EPYC).", "PBEsol+U relaxation (36 atoms, 24 k-points, spin-polarised, 6 steps): 27 s on 16 vCPUs (AMD EPYC).", "PBEsol+U single point with band energies, 3 runs (36 atoms, 90 k-points, spin-polarised): from 50 s (bands at 20 k-points) to 81 s (bands at 71 k-points) on 16 vCPUs (AMD EPYC), summing to 3.1 min.", "PBEsol+U DFPT permittivity and Born charges with their ground state (36 atoms, 32 k-points, further k-points of its own for the field's response, spin-polarised): 81 s on 16 vCPUs (AMD EPYC).", "phonopy, phonon spectrum and thermal properties from given force constants (18 atoms): 4 s on 4 vCPUs (AMD EPYC).", "phonopy, phonon density of states from given force constants (18 atoms): 3 s on 4 vCPUs (AMD EPYC).", "phonopy, phonon dispersion from given force constants (18 atoms): 2 s on 4 vCPUs (AMD EPYC).", "Together these used 86 vCPU-hours."]}}